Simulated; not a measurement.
{"property": "how strain changes a point defect's energies", "host": "fluorite-type NiSi2", "formula": "NiSi2", "defect": "Al on a site of Si", "symbol": "Al_Si", "method": "Plane-wave PAW DFT, in a supercell of 96 sites with 6×6×6 k-points, Methfessel–Paxton smearing of 0.2 eV and the defect's own symmetry, at 0 K and without vibrations, dispersion or spin–orbit coupling. It started on that site and was rattled and relaxed, and no other site was searched. PBEsol relaxed the atoms to 0.005 eV/Å without strain, and to 0.01 at each strain of the series. r²SCAN and RPBE each moved the atoms again, without strain. Each method has its own lattice and elastic constants, and its cutoff's middle is 390 eV in PBEsol, 570 eV in r²SCAN and 390 eV in RPBE. Each relaxed cell was searched for lower electronic states of that symmetry. A strained one starts from the unstrained structure and magnetic order, so another form may come lower under strain. Dipoles come from the stress less the perfect supercell's, averaged over the defect's own symmetry.", "known_error": "On about 4×4×4 k-points the main method (PBEsol, or RPBE in Fe, Co and Ni) missed 63 measured volumes of solutes and vacancies in elemental metals by just over 25% of their mean size on average, with every clear sign right, which narrowly fails a mark that was set beforehand. It was worst in iron and for both vacancies that were checked, whose contractions came out about twice the measured ones. No compound was checked. The series' departures from straight lines depend on the k-mesh, and are unsure.", "definitions": "Strain and stress are positive in tension. The conventional cell's a lies along x and its b in the plane of x and y, and tensors are listed as xx, yy, zz, yz, xz and xy. The elastic dipole is minus the formation energy's slope in the strain, with the atoms' chemical potentials fixed. The relaxation volume is that energy's slope in the pressure, where 1 Å³ is 6.24 meV/GPa. It's the crystal's change of volume at a fixed number of sites. An atom's listed neighbours are only its nearest, and may leave out bonds that are over about a tenth longer. Under biaxial strain the crystal is a film on the named plane with a free face, and under uniaxial stress a bar along the named direction with free sides, both by linear elasticity.", "notes": [], "host_crystal": {"space_group": "Fm-3m", "a_b_c_Å": {"PBEsol": [5.39, 5.39, 5.39], "r²SCAN": [5.386, 5.386, 5.386], "RPBE": [5.479, 5.479, 5.479]}, "volume_per_atom_Å3": {"PBEsol": 13.05, "r²SCAN": 13.02, "RPBE": 13.7}, "bulk_modulus_GPa": {"PBEsol": 160, "r²SCAN": 162, "RPBE": 138}, "elastic_constants_in_PBEsol_GPa": {"C11": 198, "C12": 141, "C44": 81}}, "structure_in_PBEsol": {"point_group_within_0.04_Å": "-43m", "in_words": "One Al has 4 Ni at 2.39 Å, and lies on a site of Si, which in the perfect crystal has 4 neighbours at a mean 2.33 Å.", "nearest_atoms_Å": ["Al 0.00 0.00 0.00", "Ni -1.38 -1.38 -1.38", "Ni 1.38 1.38 -1.38", "Ni 1.38 -1.38 1.38", "Ni -1.38 1.38 1.38"]}, "Bader_charges_and_volumes_in_PBEsol": "Al +2.02 e and 5.7 Å³; the perfect host's Ni -0.98 e and 13.4 Å³; the perfect host's Si +0.49 e and 12.9 Å³", "elastic_dipole_eV": {"PBEsol": [0.4, 0.4, 0.4, 0.0, 0.0, 0.0], "r²SCAN": [0.3, 0.3, 0.3, 0.0, 0.0, 0.0], "RPBE": [0.4, 0.4, 0.4, 0.0, 0.0, 0.0]}, "relaxation_volume_Å3": {"PBEsol": 0.4, "r²SCAN": 0.3, "RPBE": 0.4}, "slopes_of_the_formation_energy": {"meV_per_%_of_biaxial_strain": {"(0 0 1)": {"PBEsol": -2, "r²SCAN": -2, "RPBE": -2}}, "meV_per_%_of_strain_under_uniaxial_stress": {"[1 0 0]": {"PBEsol": -1, "r²SCAN": 0, "RPBE": -1}}}, "agreement_of_the_methods": "Each of the defect's volumes and slopes has 3 methods. All are close to zero in every method.", "series_in_PBEsol": {"hydrostatic_pressure": {"volume_change_%": [-1.5, 0.0, 1.5], "pressure_GPa": [2.49, 0.0, -2.32], "defect": {"change_in_formation_energy_meV": [5, 0, -6], "mean_distance_from_Al_to_its_4_nearest_Ni_Å": [2.381, 2.394, 2.406]}}, "biaxial_strain_on_(0 0 1)": {"strain_%": [-2.0, -1.0, 0.0, 1.0, 2.0], "stress_GPa": [-3.0, -1.44, 0.0, 1.37, 2.76], "volume_change_per_unit_strain": 0.57, "defect": {"change_in_formation_energy_meV": [22, 8, 0, 6, 22], "mean_distance_from_Al_to_its_4_nearest_Ni_Å": [2.383, 2.389, 2.394, 2.399, 2.404]}}, "uniaxial_stress_along_[1 0 0]": {"strain_%": [-1.0, 0.0, 1.0], "stress_GPa": [-0.8, 0.0, 0.81], "volume_change_per_unit_strain": 0.17, "defect": {"change_in_formation_energy_meV": [4, 0, 2], "mean_distance_from_Al_to_its_4_nearest_Ni_Å": [2.392, 2.394, 2.395]}}}, "run_times": ["PBEsol relaxation, in the DFT code (96 atoms): 35 s on 16 vCPUs (AMD EPYC).", "PBEsol relaxation and search for lower states of the perfect supercell, in the DFT code (96 atoms): 55 s on 16 vCPUs (AMD EPYC).", "PBEsol relaxation and search for lower states, in the DFT code (96 atoms): 173 s on 16 vCPUs (AMD EPYC).", "PBEsol relaxations and searches for lower states under strain of the perfect supercell, in the DFT code, 3 runs (96 atoms): 97 to 246 s each on 16 vCPUs (AMD EPYC).", "PBEsol relaxations and searches for lower states under strain, in the DFT code, 3 runs (96 atoms): 271 to 1,041 s each on 16 vCPUs (AMD EPYC).", "r²SCAN relaxation and search for lower states of the perfect supercell, in the DFT code (96 atoms): 91 s on 16 vCPUs (AMD EPYC).", "r²SCAN relaxation and search for lower states, in the DFT code (96 atoms): 393 s on 16 vCPUs (AMD EPYC).", "RPBE relaxation and search for lower states of the perfect supercell, in the DFT code (96 atoms): 55 s on 16 vCPUs (AMD EPYC).", "RPBE relaxation and search for lower states, in the DFT code (96 atoms): 160 s on 16 vCPUs (AMD EPYC)."]}